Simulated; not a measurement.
{"formula": "LaBiO3", "space_group": "C2/c", "property": "large polarons", "method": {"name": "r²SCAN, by Fröhlich's model and Feynman's solution of it, from the band masses, the Born charges and the vibrations at Γ", "program": "dft", "known_error": "In our tests on six simple semiconductors and halides, the electrons' coupling lay within 20% of the value that follows from measurements in five (listed by Devreese, arXiv:cond-mat/0004497) and was half of it in CuCl (whose measured phonon we took from memory), and holes, edges of d or f bands and compounds of Pb, Bi or Po weren't tested."}, "notes": ["Spin–orbit coupling is left out. Where an edge is made of the levels of Bi, other than s levels, it can change that carrier's mass severalfold, and the other values change with the mass.", "Masses are in electron masses, at the polar phonons' energy from each band edge, and α is the Fröhlich coupling. The model leaves out short-range forces, which can trap a carrier whatever its α.", "Here k is in the reciprocal vectors of the cell that is given.", "The remaining notes are on the crystal's structure and ground state.", "With spin–orbit coupling a gap in r²SCAN is usually too narrow, so it needn't be nearer the real one than the gap without."], "caution": "The crystal's structure or ground state is in some doubt; see the notes after the results.", "structure": {"cell": {"a": 10.964, "b": 6.591, "c": 11.242, "beta": 108.61}, "sites": [["La", "4c", 0.25, 0.25, 0], ["La", "4e", 0, 0.2439, 0.25], ["Bi", "8f", 0.1347, 0.3526, 0.6375], ["O", "8f", 0.074, 0.3449, 0.0788], ["O", "8f", 0.1491, 0.4564, 0.8185], ["O", "8f", 0.1819, 0.0482, 0.3651]], "relaxed_in": "r²SCAN", "starting_structure": "a calculated one from the Alexandria database"}, "values": {"electron_frohlich_coupling": 3.09, "electron_polaron_binding_meV": 130, "electron_polaron_mass_m_e": 1.3, "hole_frohlich_coupling": null, "hole_polaron_binding_meV": null, "hole_polaron_mass_m_e": null, "mean_longitudinal_polar_phonon_meV": 40}, "ground_state": {"method": "r²SCAN", "program": "dft", "energy_above_hull_meV_per_atom": 89, "magnetic_order": "none"}, "notes_on_the_results": {"notes": ["ε∞ is 4.17 and ε₀ is too large to be sure of, and 1/ε∞ − 1/ε₀, as a mean over directions, is 0.192. The longitudinal polar modes that screen most lie between 7 and 73 meV. One mean stands for them only roughly.", "Electrons, at the zone-boundary point k = (0.5, 0.5, −0.5): the conductivity mass is 0.59, and α uses ⟨√m⟩² = 0.64. Summed over the polar modes, α is 3.09, and with a mean phonon of 40 meV the length √(ħ/2mω) is 12.1 Å. The polaron is bound by 130 meV, and its mass is 1.3. With the band's anisotropy, the coupling is taken to add to the polaron's mass as α = 3.42 would in a round band. By direction and band, the masses run from about 0.37 to 1.4 or more, so one mass stands for them only roughly. Another valley at the zone-boundary point k = (1, 0, 0), 0.08 eV further from the gap, is left out.", "Holes, at the zone-boundary point k = (0.5, 0.5, −0.5): the conductivity mass is 0.67, and α uses ⟨√m⟩² = 4.2, over 2 bands. Summed over the polar modes, α is 8.06, and with a mean phonon of 39 meV the length √(ħ/2mω) is 4.8 Å. The polaron is bound by 387 meV, and its mass is 3.5. With the band's anisotropy, the coupling is taken to add to the polaron's mass as α = 5.48 would in a round band. The bands' mixing, which is left out, would make the polaron heavier. By direction and band, the masses run from about 0.78 to 27 or more, so one mass stands for them only roughly. The polaron's binding and mass are unsure, since so strongly coupled a carrier may well trap itself and hop, which a large polaron's model doesn't describe. None of these numbers for the holes counts as a value, since in some directions their band turns back short of the energy at which its mass is fitted, which can make the conductivity mass several times too light, and since in r²SCAN another valley at a point near k = (0.99, 0.01, −0.48), or a flat stretch of the band, lies within 0.05 eV of their edge, and the model leaves that out.", "The remaining notes are on the crystal's structure and ground state.", "The crystal's relaxation began in space group Cc with 20 atoms in the primitive cell, and ended within 0.03 Å of the higher symmetry of space group C2/c.", "Another structure of this formula, one built by analogy with a form of LaAsO₃, in space group P2_1/m, lies 10 meV per atom below the crystal.", "Without spin–orbit coupling, a wide gap in r²SCAN of an oxide of Bi is typically within about 10% of the measured edge of absorption."]}, "run_times": {"this_property": ["r²SCAN DFPT Γ-point phonons, permittivity and Born charges with their ground state (20 atoms, 30 k-points, further k-points of its own for the field's response): 2.5 min on 16 vCPUs (Intel Xeon).", "r²SCAN DFPT Γ-point phonons with their ground state (20 atoms, 96 k-points): 96 s on 16 vCPUs (AMD EPYC).", "r²SCAN single point with band energies, 3 runs (20 atoms, 30 k-points): from 15 s (bands at 25 k-points) to 86 s (bands at 189 k-points) on 16 vCPUs (Intel Xeon), summing to 2.1 min.", "r²SCAN single point with band energies, 4 runs (20 atoms, 30 k-points, bands at 5 k-points): 26 to 29 s each on 4 vCPUs (Intel Xeon), summing to 1.8 min.", "Together these used 1.8 vCPU-hours."]}}